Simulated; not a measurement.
{"film": "amorphous In–Ga–Zn oxide (In:Ga:Zn = 1:3:6)", "defect": "a doubly ionised oxygen vacancy", "series": "Oxygen vacancies in whole cells of amorphous In–Ga–Zn oxides, from film to film", "method": "Plane-wave PAW DFT in our DFT code, at the one k-point (¼, ¼, ¼) and at the film's own fixed lattice. r²SCAN found the structures, with the middle of a smooth cutoff at 330 eV in the searches and then at 540 eV. HSE06, DD-PBE0 and HISS are single points at those structures, at 510 eV. DD-PBE0 has 1/ε∞ = 0.288 of exact exchange, by the film's calculated ε∞, and HISS is a double range-separated hybrid. An even number of electrons was relaxed without spin, and then tested for a lower magnetic state in r²SCAN, but not in the hybrids. \"HSE06, relaxed\" has each structure converged again in HSE06. The search alone was at the k-point (½, ½, ½). A site is named by the metals about its O in the perfect film. A vacancy's site is the O's place that is left over when all O are matched to those by the least movement. The vacancy was relaxed at every O, and again with each near O halfway into it. Further starts came from a learned potential, which relaxed nine hard shakes at every O, and annealed the 16 lowest sites for 16 ps at up to 900 K. The neutral vacancy was relaxed at every O and about the lowest ionised forms, with metals drawn together, but had no anneal of its own, which may raise the level. A neutral form counts only if it keeps its electrons, though one that gives them to the conduction band may lie lower. A minimum or a hop wasn't kept if its atoms that move over 0.5 Å (16 or more, for a neutral form) form a chain across the cell, and so join their own images. A glass can relax for good when it's disturbed. So at low or limiting minima the defect was undone and the film relaxed, and any gain of over 0.05 eV was added back there, and at each minimum that is nearer to that film than to the first. That test can miss a gain, so a low site may still owe some of its depth to one. It can also find a gain that a form hadn't taken, which puts that form too high. A vacancy's O was put back in its own place and in other holes, 24 of them for the lowest sites. A minimum's chain across the cell was counted from the first film. But once the search had ended, up to two refused minima of charge +2 were tested further, if they lay over 0.05 eV under the lowest and had no chain as counted from a film that had relaxed for good. Each was kept if it stayed that low after more tests for a gain, and also after allowing for its change against plain vacancies in a cell four times as large. A gain that those tests found was also added back at any kept minimum that is nearer to its film than to every earlier one. The table's energies are r²SCAN single points at 540 eV on the search's structures. An O's lowest minimum may also be one that the search for hops came upon, and the low sites were searched hardest. The cell's lowest were relaxed again at 540 eV. A linear fit of ours, of the hybrids' energies to interatomic distances, then picked any further minima of charge +2 that a hybrid might put under the lowest, and up to three of those were converged too. One was passed over if it lay in another relaxed film, or if its own or a neighbour's undoing showed a gain in r²SCAN, or by that fit one of over half its depth in a hybrid. No value is the fit's. A formation energy has the Fermi level at the same method's conduction edge, with the atoms at rest, counts O from ½O₂ and H from ½H₂, and has Kumagai and Oba's correction for a charge's images, as the mean over the cell's converged structures at that charge. The level is the Fermi level at which the lowest forms that were found at the two charges tie, wherever they lie in the cell. It's counted from that edge, so one in the gap is negative. Lengths, charges and harmonic wavenumbers are r²SCAN's. In, Ga and Zn count as bonded to O within 2.65, 2.35 and 2.5 Å, and to H within 2.45, 2.2 and 2.25. A bond to O is broken or made if it passes that by 0.15 Å on both sides.", "film's_making": "The film is modelled by 8 cubic, periodic and stoichiometric cells of 154 atoms, with no surface and no hydrogen of their own. A learned potential cooled each from a melt, at 10 K/ps from 1,900 to 700 K, at no pressure. r²SCAN relaxed the cells to zero pressure, though a cube keeps a shear stress of about 1 GPa, and aged them: it put a vacancy (neutral, and +2) or a proton at each O, or a hydride beside each metal atom, relaxed, undid that and relaxed again, and kept any form that was over 0.04 eV lower with no O–O or metal–metal bond. A wider search can still find lower ones. A sputtered or ALD film isn't made so, and its structure may differ.", "known_errors": "In six cells of different compositions, r²SCAN's search for the ionised vacancy went on with more starts at every O, about 65% more hops and a longer anneal at 1,000 K, which lowered the lowest site in two, by 0.05 and 0.15 eV (2 and 10% of the long-range barrier). None of those cells was of lowered density. A minimum that is nearer to several relaxed films than to the first takes the greatest of their gains, which may be too much. At the search's own sites every method takes r²SCAN's gain, which the lowest has in about a third of the cells. Some of a site's depth in a hybrid may be a gain of the film's that r²SCAN lacks. The remaining tests were of defects at single sites in such films. Forms in five compositions were relaxed again in cells eight times as large, in r²SCAN at the lower cutoff and with no new search. Some bare vacancies then gave their electrons to the band, and fell by 0.4 to 1.5 eV (30% of r²SCAN's gap or more), so the small cell can hold forms that a film wouldn't. They were all three neutral ones whose filled level lay within 0.3 eV of the conduction edge, three of 13 from there to 0.7, and seven of nine at +1 within 0.6, but none of 13 deeper forms. With electrons kept at the defect, 39 levels moved by 0.05 eV (root mean square; 4% of that gap), and 81 formation energies by 0.06, but 20 others, in which more than five atoms move over 0.5 Å, by 0.18 (15%). At the same structures, 16 r²SCAN levels differed in VASP by 0.04 eV, and 40 formation energies by 0.07 (root mean squares; 3 and 5% of the gap). From each method's conduction edge, 29 levels lay on average 0.57 eV higher in r²SCAN than in the RPA with G₀W₀'s edge, and 0.40 higher in HSE06 (19 and 14% of G₀W₀'s gap). DD-PBE0's and HISS's differed from the RPA's by 2 and 5% of it (root mean squares), though their gaps are 17% wider.", "lab_check": "We found no measured thermodynamic level or formation energy of this defect in an amorphous film, so those and their trends with composition are unchecked. In crystalline ZnO, each method makes the vacancy deep, with no stable +1 charge, as is observed. Its filled level's depth there was 32% (1.0 eV) less than its absorption peak's energy in HSE06, which misses our bar of 0.8 eV, and 9 to 11% less in DD-PBE0 and HISS. With no bar set, 53 neutral vacancies' filled levels in amorphous InGaZnO₄ were compared with the mean optical depths of states in two sorts of transistor, which were put down to vacancies only by comparison with DFT. On average HSE06's were 17 and 31% too shallow, DD-PBE0's 36 and 13% too deep, and HISS's within 15%. HSE06's gap of amorphous InGaZnO₄ is 21% under measured ones, and DD-PBE0's and HISS's are 8 to 9% over.", "cell": {"name": "cell 6", "atoms": "In7 Ga21 Zn42 O84", "side_Å": 12.43, "film's_density_g/cm³": 5.44, "defects_per_cm³": "5e+20"}, "table_in_r²SCAN": {"columns": "the O that was taken out and its metals; after a plain relaxation, the O whose place is vacant, the furthest move of an atom in Å and the energy; and the energy of the lowest minimum that was found with the first O's place vacant. Energies are in eV, over the table's lowest.", "rows": ["70 GaZn2 70 1.0 1.50 1.41", "71 GaZn3 71 0.6 3.67 3.67", "72 GaZn2 72 1.3 1.96 1.88", "73 Ga2Zn2 73 0.8 2.68 2.56", "74 Zn4 74 1.1 1.51 1.51", "75 GaZn2 75 1.1 1.85 1.77", "76 Zn4 76 0.9 1.80 1.36", "77 InGaZn 77 0.6 3.43 2.43", "78 GaZn3 78 1.1 1.85 1.85", "79 In2GaZn 79 0.9 1.71 1.63", "80 InGaZn2 80 1.0 1.40 1.40", "81 GaZn2 81 0.8 2.36 2.15", "82 GaZn2 82 1.3 1.63 1.36", "83 Ga2Zn 83 0.7 3.86 3.86", "84 InGaZn 151 1.9 0.38 0.90", "85 Ga2Zn 85 1.6 3.35 3.35", "86 GaZn2 86 0.9 1.19 0.91", "87 InGa2 87 0.6 2.38 2.05", "88 Zn4 88 0.6 2.69 2.01", "89 InZn3 89 1.1 2.08 1.84", "90 In2Zn2 90 1.2 2.02 2.02", "91 InGaZn 91 1.5 0.75 0.58", "92 GaZn2 92 1.2 2.61 2.60", "93 In2Zn2 93 1.4 0.83 0.83", "94 InGa2Zn 122 2.4 1.77 2.11", "95 Zn4 95 0.7 2.28 2.28", "96 In3Zn 96 0.9 1.30 0.96", "97 Ga2Zn 97 0.5 2.54 0.58", "98 GaZn2 98 0.9 2.16 1.43", "99 GaZn2 99 0.8 2.27 1.99", "100 In2Zn2 100 0.8 1.59 1.59", "101 In2Zn2 96 2.8 1.30 3.38", "102 In2Zn2 102 0.8 1.10 1.07", "103 Ga2Zn2 103 1.0 1.52 1.52", "104 InGaZn2 104 0.8 1.66 1.66", "105 Ga2Zn 105 1.0 1.66 1.65", "106 GaZn2 106 0.7 2.64 2.64", "107 InGaZn2 151 2.6 0.37 none", "108 Zn4 108 1.4 2.25 2.25", "109 GaZn2 109 1.7 1.82 1.82", "110 Zn4 110 0.7 1.40 1.40", "111 Ga2Zn 111 0.8 1.11 0.69", "112 GaZn3 151 2.5 0.37 1.57", "113 GaZn3 113 1.3 2.27 2.27", "114 Ga2Zn 114 0.8 1.57 1.23", "115 Ga2Zn2 115 1.2 3.64 3.64", "116 GaZn2 116 1.0 1.19 1.10", "117 Zn4 117 0.9 1.94 1.94", "118 GaZn2 118 1.3 1.51 1.50", "119 Zn4 119 0.9 1.53 1.30", "120 GaZn2 120 0.9 0.92 0.39", "121 GaZn2 149 1.8 1.54 1.79", "122 InGaZn 122 0.7 1.77 0.63", "123 GaZn3 123 0.9 1.07 0.66", "124 GaZn2 124 1.1 1.86 1.81", "125 GaZn2 125 0.5 2.30 2.30", "126 GaZn2 126 1.4 1.53 1.53", "127 In2Zn2 96 1.6 1.29 1.26", "128 GaZn3 128 1.1 1.91 1.91", "129 GaZn2 129 0.7 1.95 1.43", "130 GaZn2 82 1.7 1.36 1.52", "131 GaZn3 131 1.4 2.25 1.93", "132 InGaZn 132 1.0 1.59 1.43", "133 Zn4 133 1.1 1.95 1.87", "134 InGaZn 134 0.8 1.57 0.63", "135 In2Zn2 135 0.7 2.73 2.41", "136 Ga2Zn2 136 1.2 3.20 3.20", "137 Ga2Zn2 137 1.3 1.72 1.72", "138 Ga3 138 1.4 1.51 1.51", "139 Ga2Zn2 139 1.6 3.51 3.41", "140 GaZn3 140 0.5 2.55 2.49", "141 GaZn2 141 1.0 2.56 1.83", "142 GaZn3 142 1.4 2.31 2.31", "143 Ga2Zn 143 1.1 3.84 3.84", "144 InGa2Zn 144 0.8 1.74 0.99", "145 InGa2 145 0.9 2.76 2.76", "146 InZn3 96 2.6 1.30 1.92", "147 InGa2Zn 96 2.6 1.29 none", "148 GaZn3 148 1.4 2.85 2.48", "149 GaZn3 149 0.8 1.09 1.01", "150 Ga2Zn 129 2.2 1.92 none", "151 InGaZn2 151 0.9 0.37 0.00", "152 InGaZn2 152 1.5 1.82 1.80"], "after_a_plain_relaxation": {"mean_eV": 1.91, "standard_deviation_eV": 0.78, "mean_by_metals_eV": {"InGaZn2": "1.12 at 5 sites", "In2Zn2": "1.55 at 7 sites", "InGaZn": "1.58 at 6 sites", "InGa2Zn": "1.60 at 3 sites", "GaZn2": "1.84 at 21 sites", "Zn4": "1.93 at 9 sites", "GaZn3": "2.02 at 11 sites", "Ga2Zn": "2.48 at 8 sites", "Ga2Zn2": "2.71 at 6 sites"}}}, "O_whose_plain_relaxation_failed_or_spanned_the_cell": {"InGaZn2": 1}, "cell's_gap_eV": {"r²SCAN": 1.45, "HSE06": 2.62, "DD-PBE0": 3.69, "HISS": 3.51, "HSE06, relaxed": 2.67}, "lowest_at_charge_+2": [{"site": "O 151 (InGaZn2)", "its_metals_in_the_perfect_film_(and_how_many_O_each_has)": "Zn at 1.99 Å (4 O), Ga at 2.04 Å (5 O), Zn at 2.06 Å (4 O), In at 2.11 Å (6 O)", "film's_change": {"furthest_move": "O by 1.86 Å", "move_over_0.5_Å": "7 O, 4 Ga and 1 Zn", "bonds_broken": "1 In–O, 3 Ga–O and 3 Zn–O", "bonds_made": "1 In–O, 4 Ga–O and 4 Zn–O"}, "atoms_within_3.5_Å_xyz": "O 0.64 -0.58 -1.59; In -1.21 -1.31 -1.08; Zn -1.02 1.47 1.30; Zn 0.88 1.61 -1.24; O -2.19 -0.02 0.43; Ga 2.30 -0.64 -0.83; O -0.87 2.35 -0.44; O 1.98 -1.30 1.00; O 0.58 0.91 2.35; O 2.47 1.16 -0.16; Zn 0.42 -2.01 1.92; O -0.54 -2.84 0.36; O -2.02 0.31 -2.23; Ga -2.63 1.50 -0.90; Zn 2.53 0.52 1.83; O -1.28 -1.52 2.87", "formation_energy_eV": {"r²SCAN": 2.03, "HSE06": 2.37, "DD-PBE0": 3.34, "HISS": 3.43, "HSE06, relaxed": 2.43}}, {"site": "O 151 (InGaZn2)", "its_metals_in_the_perfect_film_(and_how_many_O_each_has)": "Zn at 1.99 Å (4 O), Ga at 2.04 Å (5 O), Zn at 2.06 Å (4 O), In at 2.11 Å (6 O)", "film's_change": {"furthest_move": "O by 1.01 Å", "move_over_0.5_Å": "5 O, 1 Ga and 1 Zn", "bonds_broken": "1 In–O, 1 Ga–O and 3 Zn–O", "bonds_made": "1 In–O, 2 Ga–O and 3 Zn–O"}, "atoms_within_3.5_Å_xyz": "O 0.72 -0.63 -1.66; In -1.22 -1.32 -1.11; Zn -0.96 1.43 1.31; O -2.13 -0.03 0.43; Zn 0.85 1.64 -1.30; Ga 2.10 -0.80 -0.52; O -0.85 2.33 -0.43; O 2.38 1.06 -0.21; O 0.61 0.94 2.41; O 1.95 -1.34 1.22; O -0.52 -2.81 0.36; Zn 0.34 -2.09 2.02; O -2.00 0.30 -2.23; Ga -2.59 1.53 -0.93; Zn 2.54 0.54 1.92", "formation_energy_eV": {"r²SCAN": 2.05, "HSE06": 2.36, "DD-PBE0": 3.31, "HISS": 3.35, "HSE06, relaxed": 2.41}}], "lowest_at_charge_0,_from_204_starts": [{"site": "O 134 (InGaZn)", "trapped_electrons": {"of_the_highest_filled_level": "In with 3 O has 25% (and gains 0.81 e), Zn with 4 O has 16% (and gains 0.28 e)", "closest_of_those_metals": "In–Zn at 2.54 Å, against 3.20 in the perfect film"}, "film's_change": {"furthest_move": "O by 0.89 Å", "move_over_0.5_Å": "4 O, 2 Ga, 3 Zn and 1 In", "bonds_broken": "1 In–O, 1 Ga–O and 4 Zn–O", "bonds_made": "3 Ga–O and 5 Zn–O"}, "atoms_within_3.5_Å_xyz": "In 0.07 -0.32 -1.56; Zn -0.65 1.63 -0.11; O -0.88 1.11 1.90; O -1.23 -1.88 0.78; Ga -1.00 -0.71 2.21; O 2.07 0.43 -1.58; O 0.98 2.57 0.89; O 1.21 -2.17 -1.56; Zn 2.78 -1.14 -0.67; Ga -2.72 -1.76 -0.38; O 0.51 -1.20 3.09; O -3.19 -0.11 -1.09; Ga 0.40 2.24 2.62", "formation_energy_eV": {"r²SCAN": 2.59, "HSE06": 2.3, "DD-PBE0": 2.34, "HISS": 2.63, "HSE06, relaxed": 2.3}}, {"site": "O 134 (InGaZn)", "trapped_electrons": {"of_the_highest_filled_level": "In with 3 O has 24% (and gains 0.81 e), Zn with 4 O has 16% (and gains 0.30 e)", "closest_of_those_metals": "In–Zn at 2.53 Å, against 3.20 in the perfect film"}, "film's_change": {"furthest_move": "Ga by 1.03 Å", "move_over_0.5_Å": "1 Ga, 3 O, 1 Zn and 1 In", "bonds_broken": "1 In–O and 3 Zn–O", "bonds_made": "2 Ga–O and 1 Zn–O"}, "atoms_within_3.5_Å_xyz": "In 0.11 -0.33 -1.48; Zn -0.70 1.62 -0.10; O -1.30 -1.86 1.03; O 2.10 0.42 -1.55; O -1.07 0.99 2.24; O 0.85 2.46 0.96; Ga -0.95 -0.82 2.54; O 1.24 -2.18 -1.59; Zn 2.83 -1.18 -0.71; Ga -2.61 -1.73 -0.36; O -3.14 -0.10 -1.10; O 0.80 -1.05 3.09; Ga 0.33 2.14 2.71", "formation_energy_eV": {"r²SCAN": 2.75, "HSE06": 2.55, "DD-PBE0": 2.63, "HISS": 3.02, "HSE06, relaxed": 2.55}}], "level_(+2/0)_from_the_conduction_edge_eV": {"r²SCAN": 0.28, "HSE06": -0.03, "DD-PBE0": -0.49, "HISS": -0.36, "HSE06, relaxed": -0.06}, "methods_agree_on_its_sign": false, "notes": ["The defect was undone at 69 minima of charge +2, and gains of up to 0.63 eV were added back at 74 of all 556.", "In the search's r²SCAN a refused minimum lay 0.26 eV (19% of the long-range barrier) under the lowest site, in a film that had relaxed for good, with the gain that was then known added back. It wasn't kept, as its own or a neighbouring minimum's test found a still lower film, though it may not have taken all that gain."], "run_times": ["rough r²SCAN relaxations of a search, in our DFT code, 105 runs (153 atoms): 69 to 1,273 s each on 4 vCPUs (AMD EPYC, Intel Xeon).", "relaxations with a learned potential, and not DFT, 2 runs (153 atoms): 32 to 45 s each on one shared H100.", "anneals by molecular dynamics, and relaxations with a learned potential, and not DFT, 2 runs (153 atoms): 255 to 310 s each on one shared H100.", "r²SCAN single points at the search's sites, with the search for lower states, in our DFT code, 6 runs (153 atoms): 1,065 to 7,542 s each on 8 vCPUs (AMD EPYC, Intel Xeon).", "r²SCAN relaxation and single point, in our DFT code, 11 runs (153 to 154 atoms): 141 to 470 s each on 8 vCPUs (AMD EPYC, Intel Xeon).", "single points in HSE06, DD-PBE0, HISS, with the search for lower states, in our DFT code, 19 runs (153 atoms): 37 to 51 s each on one H100.", "HSE06 relaxation and single point, in our DFT code, 2 runs (153 atoms): 779 to 935 s each on 16 vCPUs (AMD EPYC).", "single points in HSE06, DD-PBE0, HISS, with the search for lower states, in our DFT code (153 atoms): 1,425 s on 16 vCPUs (AMD EPYC).", "single points in HSE06, DD-PBE0, HISS, with the search for lower states, in our DFT code (154 atoms): 46 s on one H200.", "HSE06 relaxation and single point, in our DFT code (154 atoms): 23 s on one H200.", "rough r²SCAN relaxations of a search, in our DFT code (154 atoms): 48 s on 8 vCPUs (AMD EPYC).", "single points in r²SCAN, HSE06, DD-PBE0, HISS, with the search for lower states, in our DFT code (154 atoms): 112 s on one H200.", "single points in HSE06, with the search for lower states, in our DFT code (154 atoms): 38 s on one H200.", "HSE06 relaxation and single point, in our DFT code, 8 runs (153 atoms): 20 to 32 s each on one H100.", "the whole cell's rough r²SCAN force constants, by finite differences, in our DFT code, 17 runs (153 atoms): 105 to 153 s each on one H100.", "r²SCAN saddle search and single point, in our DFT code, 10 runs (153 atoms): 151 to 527 s each on 8 vCPUs (AMD EPYC, Intel Xeon).", "HSE06 saddle search and single point, in our DFT code, 10 runs (153 atoms): 27 to 31 s each on one H100.", "the molecule O₂ in each method, in our DFT code (2 atoms): 270 s on 8 vCPUs (AMD EPYC)."]}